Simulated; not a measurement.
{"formula": "Co2Al5", "space_group": "P6_3/mmc", "property": "sound speeds, the Debye temperature, and rough estimates of the thermal conductivity", "method": {"name": "Christoffel's equation for sound, starting from the crystal as relaxed in PBEsol", "program": "dft", "run_in": "PBEsol", "by_quantity": ["Debye temperature, longitudinal speed of sound, transverse speed of sound: PBEsol, from the elastic constants"], "in_general": "The elastic constants, from strained cells in the ground state's own method, give the speeds and the Debye temperature. Cahill's model gives the conductivity of a glass, and Slack's formula a rough one for the crystal, with no scattering calculated and the anharmonicity guessed from Poisson's ratio. In our test on 51 measured crystals, with r²SCAN's elastic constants, Slack's was typically off by a factor of 2.6, either way. The ground state's own program gives the stresses. Our own scripts fit the elastic constants to them, and apply the published formulas."}, "structure": {"cell": {"a": 7.609, "c": 7.521}, "sites": [["Co", "2c", "1/3", "2/3", 0.25], ["Co", "6h", 0.8731, 0.7462, 0.25], ["Al", "2a", 0, 0, 0], ["Al", "6h", 0.5325, 0.065, 0.25], ["Al", "12k", 0.1943, 0.3886, 0.0605]], "relaxed_in": "PBEsol", "starting_structure": "a measured one from the Crystallography Open Database"}, "values": {"longitudinal_sound_speed_of_a_polycrystal_in_km/s": 7.59, "shear_sound_speed_of_a_polycrystal_in_km/s": 4.5, "Debye_mean_of_the_sound_speeds_in_km/s": 4.97, "highest_sound_speed_in_any_direction_in_km/s": 7.91, "lowest_sound_speed_in_any_direction_in_km/s": 4.14, "acoustic_impedance_of_a_polycrystal_in_MRayl": 33.8, "Debye_temperature_from_the_elastic_constants_in_K": 622, "least_lattice_thermal_conductivity_at_300_K_by_Cahill's_model_in_W/(m_K)": 1.28, "lattice_thermal_conductivity_at_300_K_by_Slack's_formula_in_W/(m_K)": null}, "notes_on_the_results": {"notes": ["Sound, from the elastic constants by the DFT code's PBEsol: in a polycrystal 7.59 km/s lengthwise and 4.50 in shear, from a bulk modulus of 137 GPa, a shear modulus of 90.1 GPa and a density of 4.45 g/cm³. Its acoustic impedance is 33.8 MRayl.", "The three waves' speeds in km/s are 7.40, 4.74 and 4.14 along a; 7.91, 4.74 and 4.74 along c. Over all directions they range from 4.14 to 7.91.", "Debye temperature: 622 K, from a mean speed of 4.97 km/s, which is over the single crystal's directions and weights the slowest waves most.", "Cahill's model gives 1.28 W/(m K) at 300 K for the conductivity that its lattice would have as a glass, which is roughly the least that it could have.", "In PBEsol it is a metal, whose electrons carry and scatter heat, so Slack's estimate is left out."]}, "run_times": {"this_calculation": ["PBEsol relaxation in a fixed cell for the elastic constants, 4 runs (28 atoms, 9×9×9 k-mesh): from 23 s (3 steps) to 3.9 min (5 steps) on 16 vCPUs, summing to 8.0 min."]}}